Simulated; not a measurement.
{"formula": "RuIn3", "space_group": "P4_2/mnm", "property": "vacancy", "of": {"defect": "Ru vacancy", "charge": 0}, "method": {"name": "r²SCAN supercell, relaxed in a fixed cell", "program": "dft", "known_error": "In 25 pure metals the vacancy's energy was 0.3 eV from the measured one on average and up to 1.1 eV off, and five vacancies other than O's in compounds with a gap were 0.2 to 1.1 eV too low; no alloy or metallic compound was checked, and of magnetic compounds only two oxides, whose O vacancies were 0.3 and 0.9 eV too high."}, "notes": ["It is in a supercell of 64 atoms that repeats every 12.3 Å.", "In the compound the chemical potential of Ru is at most its element's, and wherever it is lower, the vacancy costs less by as much.", "Only the neutral defect was calculated, though in a crystal with a gap a charged one may cost less.", "The remaining notes are on the crystal's structure and ground state.", "In an intermetallic compound, boride, carbide or silicide of a transition metal, the gap in r²SCAN can be too wide as well as too narrow."], "structure": {"cell": {"a": 7.022, "c": 7.297}, "sites": [["Ru", "4f", 0.156, 0.156, 0], ["In", "4c", 0, 0.5, 0], ["In", "8j", 0.3448, 0.3448, 0.2636]], "relaxed_in": "r²SCAN", "starting_structure": "a calculated one from the Materials Project"}, "values": {"formation_energy_with_its_atom_put_in_its_element_eV": 2.14, "the_same_with_no_atom_moved_eV": 2.37, "element_as": "hcp Ru (space group P6_3/mmc)", "change_of_net_moment_muB": 0.0}, "ground_state": {"method": "r²SCAN", "program": "dft", "energy_above_hull_meV_per_atom": 0, "magnetic_order": "none"}, "notes_on_the_results": {"notes": ["Relaxing moves the nearest atoms: 8 In by 0.05 Å inwards on average; 1 Ru by under 0.01 Å. The only distance that shortens by 0.4 Å or more, to under 3.6 Å, is In–In, from 3.85 to 3.42 Å.", "The crystal's gap in r²SCAN is 0.39 eV, and the vacancy leaves 2.0 empty states in it, about 0.2 eV above the valence band. Its filled levels lie in the valence band or near it, so any electrons that it frees lie that low, which doesn't rule out a deep donor.", "A learned potential (PET-OMat) gave DFT its first guess, and found no other low minimum by pushing the atoms around this vacancy.", "The remaining notes are on the crystal's structure and ground state.", "The crystal's relaxation began in space group P-4n2 with 16 atoms in the primitive cell, and ended within 0.03 Å of the higher symmetry of space group P4_2/mnm."]}, "run_times": {"this_property": ["The learned potential PET-OMat, relaxations of a supercell with a vacancy (63 atoms, 1 defect position): 24 s on 16 vCPUs (AMD EPYC).", "r²SCAN relaxation in a fixed cell, 2 runs (2×2×2 k-mesh): 46 s (63 atoms, 7 steps) and 54 s (64 atoms, 4 steps) on 16 vCPUs (Intel Xeon).", "r²SCAN single point, 4 runs (63 atoms): from 47 s (2×2×2 k-mesh) to 99 s (3×3×3 k-mesh) on 16 vCPUs (Intel Xeon), summing to 4.7 min.", "r²SCAN single point (16 atoms, 32 k-points): 13 s on 4 vCPUs (Intel Xeon).", "Together these used 1.8 vCPU-hours.", "Its runs, timed or not, include those on the perfect crystal, but not any shared ones behind its element's energy."]}}